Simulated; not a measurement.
{"material": "amorphous SiO₂/largely crystalline HfO₂ with an oxide layer of 75% Zr and 25% Ge", "family": "dipole layers between amorphous silica and largely crystalline hafnia", "design": {"dopant": "Zr", "codopant": "Ge", "share": 25}, "added_cations_1e14_per_cm2": {"Ge": 1.81, "Zr": 5.44}, "method": "Learned potentials made this structure. NEP89 quenched the two films, and PET-MAD relaxed them, and then, with every mass set to 25 u, melted the middle of the stack at 5000 K, held it at 3200 K for 4.5 ps, cooled it to 1400 K in 9 ps and then to 100 K, and relaxed it. r²SCAN at 500 eV (PAW, Γ point, dipole correction) then relaxed it for up to 12 steps, towards 0.12 eV/Å. Atoms tagged 0 stayed where the potentials put them, and those tagged 2 moved as one body. The undoped stacks' and crystalline oxides' values were calculated beforehand in the DFT code, with the same PAW files. A threshold shift is the vacuum step of a blank, which is the same stack with a layer of HfO₂, less this stack's.", "check_against_measurements": "This method missed its check: for six elements, differences between mean shifts were 0.32 V off, where 0.25 was allowed and predicting no change gives 0.44. That supports a large change's direction, and not its size. The other quantities are unchecked. No measured shift was compared for Ge. No measured shift was compared for Zr.", "limits": "There is no silicon channel, gate metal or fixed charge, and the layer was put at the interface by hand. The potentials have no explicit long-range electrostatics. PET-MAD's energies favour large dipoles more than r²SCAN's do, so it probably exaggerates differences between layers. The slab's free faces can set its gap. The melt's height is fixed by an assumed volume for each oxide, which the added thickness mostly repeats.", "note": "This is one small glass. Its step scatters from glass to glass by 0.6 to 1.2 V, depending on the layer, so only the mean of many is a prediction. A state's shares are as the DFT code divides it among the atoms, and another division would give other shares.", "zero_of_the_shifts": "The blank only adds HfO₂ to HfO₂, which should shift nothing, yet its vacuum step lies 0.26 ± 0.05 V from that of the stack with no layer, for an unknown cause. So the zero of these shifts is unsure by about that much, and those from the blank were mostly more negative than the measured ones. This layer's mean shift is negative from the blank and positive from the stack with no layer, so the calculation doesn't show which way it moves a threshold.", "threshold_shift_of_all_cells_V": {"mean": -0.097, "standard_error": 0.07, "cells": 127, "mean_from_the_stack_with_no_layer": 0.168}, "r2SCAN": {"vacuum_step_hafnia_less_silica_eV": -1.494, "slab_gap_eV": 4.156, "highest_filled_state_shares": {"O": 0.95, "Si": 0.0, "Hf": 0.04, "Ge": 0.0, "Zr": 0.01}, "lowest_empty_state_shares": {"O": 0.33, "Si": 0.02, "Hf": 0.05, "Ge": 0.0, "Zr": 0.6}, "threshold_shift_V": -0.434, "largest_force_left_eV_per_angstrom": 0.103, "dopants": {"Ge": {"effective_coordination_number": 3.96, "oxygen_bond_angstrom": 1.746, "share_of_its_oxygens_on_Si": 0.0, "share_of_its_oxygens_on_Hf": 0.75}, "Zr": {"effective_coordination_number": 5.14, "oxygen_bond_angstrom": 2.075, "share_of_its_oxygens_on_Si": 0.4, "share_of_its_oxygens_on_Hf": 0.6}}, "Si_O_Si_bridges": 43, "oxygens_on_one_Si": 11, "O_O_bonds": 0}, "structure_from_the_learned_potentials": {"cell_angstrom": [10.5, 10.5, 29.0], "elements": "O O O O Si O O Si Si Si O O Si O O O O Si Si O O O O O Si Si O Si O O O O O Si Si Si O Si Si Si Si O O O O O O Si O O O O O O O O O O Si Si Si O O Si O O Si O O O Si O O O O O Hf O O Hf O O O O Hf O O O O O O O Hf O Hf O Hf O O Hf O O Hf Hf Hf Hf O Hf Hf O O Hf O O Hf O O O O O O Hf Hf O Hf O O O O O Hf Hf Hf O O Hf O Hf O O Hf O O O O O Ge O O O O O O Zr Ge O O Zr Zr Zr O O O Zr O O Zr O", "tags": "101101000001100010010001011001010111111110001101100101011110111010010001211112222122122111112211122211121112211212122121211121121212222212211222111111111111111111111111", "positions_angstrom": [[1.255, 5.602, 10.593], [8.428, 9.501, 7.357], [1.141, 2.684, 9.63], [7.102, 8.848, 17.942], [6.46, 1.243, 5.88], [9.336, 8.499, 11.676], [7.334, 5.438, 5.597], [0.918, 10.482, 6.395], [5.293, 10.36, 8.125], [8.407, 6.592, 6.056], [3.147, 2.494, 5.964], [0.642, 6.886, 12.664], [8.541, 7.512, 10.643], [2.041, 4.934, 5.934], [6.105, 4.55, 7.847], [6.341, 0.931, 7.473], [5.054, 10.32, 9.721], [0.314, 2.493, 8.207], [7.405, 8.448, 8.052], [1.779, 10.443, 10.087], [0.814, 1.424, 7.117], [8.409, 8.034, 5.225], [5.873, 8.886, 7.664], [4.719, 5.114, 10.147], [0.693, 5.272, 6.801], [5.002, 10.429, 11.349], [5.354, 1.477, 11.73], [3.574, 0.929, 6.009], [9.287, 2.164, 8.6], [5.38, 2.702, 9.466], [3.861, 0.274, 7.484], [3.541, 10.139, 11.983], [2.281, 0.068, 5.497], [0.728, 9.572, 9.212], [1.42, 5.464, 12.258], [10.442, 8.341, 12.859], [4.433, 7.302, 11.597], [0.594, 6.562, 9.517], [9.026, 1.182, 9.876], [8.582, 2.249, 15.041], [2.0, 10.48, 11.709], [7.872, 6.982, 7.548], [10.147, 10.115, 5.446], [5.003, 0.852, 5.21], [6.101, 9.508, 12.042], [0.965, 8.107, 9.804], [0.218, 3.897, 7.466], [6.348, 2.252, 10.689], [1.683, 1.562, 12.087], [9.927, 5.966, 6.03], [1.153, 6.205, 8.029], [7.564, 6.687, 11.602], [7.592, 0.254, 5.22], [3.007, 5.107, 12.186], [3.555, 4.084, 7.974], [7.452, 1.168, 10.156], [5.491, 5.398, 12.822], [6.94, 3.427, 11.586], [0.708, 2.531, 11.198], [6.264, 4.364, 6.215], [4.373, 5.696, 11.625], [9.788, 10.284, 9.535], [9.482, 6.54, 9.744], [4.898, 4.13, 8.888], [9.737, 1.854, 11.191], [6.743, 2.852, 5.766], [3.355, 4.049, 6.348], [0.647, 3.848, 12.221], [0.94, 9.397, 7.599], [4.732, 4.597, 5.66], [8.635, 9.6, 5.748], [7.623, 8.43, 9.649], [4.611, 9.454, 21.974], [4.287, 8.754, 16.147], [2.252, 2.146, 18.275], [7.976, 6.742, 16.286], [1.035, 1.077, 16.888], [7.38, 0.707, 23.734], [2.082, 9.452, 21.768], [0.84, 2.454, 23.356], [7.379, 7.71, 23.746], [1.791, 10.481, 15.353], [7.379, 4.203, 23.74], [4.936, 4.208, 23.782], [8.28, 1.155, 17.927], [4.936, 7.702, 23.785], [4.615, 2.456, 21.969], [0.223, 4.682, 16.199], [8.385, 0.137, 19.743], [4.41, 3.462, 17.234], [5.619, 4.054, 19.578], [2.082, 2.651, 15.672], [6.085, 2.455, 23.363], [9.858, 9.453, 21.977], [8.691, 4.795, 16.342], [0.482, 4.303, 19.876], [5.746, 6.281, 15.662], [4.938, 0.706, 23.785], [7.331, 5.963, 21.785], [6.083, 9.454, 23.366], [3.221, 4.44, 20.125], [3.432, 7.53, 20.16], [10.002, 9.195, 19.252], [0.834, 5.955, 23.359], [4.581, 2.512, 18.984], [2.697, 9.494, 19.645], [8.108, 2.746, 16.558], [3.496, 7.704, 22.254], [6.079, 5.955, 23.366], [1.645, 7.714, 15.835], [1.506, 5.157, 14.062], [8.744, 7.706, 22.267], [10.083, 2.077, 18.311], [7.329, 9.456, 21.781], [1.02, 2.364, 19.763], [4.614, 5.956, 21.966], [10.192, 4.208, 23.787], [7.486, 0.041, 16.253], [2.133, 7.708, 23.732], [4.75, 9.525, 18.855], [9.86, 5.958, 21.973], [1.602, 5.914, 19.763], [6.521, 9.235, 19.851], [3.539, 0.844, 20.171], [3.5, 4.206, 22.251], [7.377, 1.871, 14.102], [2.673, 5.941, 18.06], [2.086, 2.457, 21.768], [6.154, 7.293, 19.905], [2.133, 4.201, 23.725], [5.535, 10.106, 17.021], [3.501, 0.705, 22.251], [8.747, 4.206, 22.266], [10.193, 0.706, 23.785], [9.862, 2.458, 21.973], [0.838, 9.452, 23.358], [8.588, 7.936, 20.112], [8.75, 0.706, 22.263], [2.133, 0.702, 23.722], [4.29, 0.966, 16.371], [7.77, 6.833, 18.478], [2.083, 5.961, 21.772], [10.19, 7.703, 23.79], [7.335, 2.46, 21.779], [9.121, 3.714, 14.413], [6.189, 1.242, 18.444], [2.583, 9.148, 16.109], [2.086, 9.801, 17.737], [1.047, 9.512, 12.58], [3.884, 5.745, 15.43], [9.803, 10.26, 17.332], [4.525, 2.93, 14.281], [6.826, 4.683, 15.138], [4.716, 5.846, 19.356], [3.878, 2.573, 15.827], [5.81, 6.256, 17.67], [9.691, 8.559, 14.327], [0.642, 3.45, 14.412], [6.144, 7.633, 12.582], [6.246, 3.508, 13.486], [10.085, 1.605, 15.281], [9.544, 7.848, 17.735], [0.834, 0.214, 19.812], [2.064, 5.845, 16.076], [0.977, 7.922, 19.7], [6.357, 7.809, 14.564], [8.729, 8.766, 16.079], [8.478, 5.027, 18.273]]}, "structure_after_r2SCAN": {"cell_angstrom": [10.5, 10.5, 29.0], "elements": "O O O O Si O O Si Si Si O O Si O O O O Si Si O O O O O Si Si O Si O O O O O Si Si Si O Si Si Si Si O O O O O O Si O O O O O O O O O O Si Si Si O O Si O O Si O O O Si O O O O O Hf O O Hf O O O O Hf O O O O O O O Hf O Hf O Hf O O Hf O O Hf Hf Hf Hf O Hf Hf O O Hf O O Hf O O O O O O Hf Hf O Hf O O O O O Hf Hf Hf O O Hf O Hf O O Hf O O O O O Ge O O O O O O Zr Ge O O Zr Zr Zr O O O Zr O O Zr O", "tags": "101101000001100010010001011001010111111110001101100101011110111010010001211112222122122111112211122211121112211212122121211121121212222212211222111111111111111111111111", "positions_angstrom": [[1.335, 5.496, 10.538], [8.428, 9.501, 7.357], [1.181, 2.568, 9.595], [7.114, 8.157, 17.625], [6.46, 1.243, 5.88], [9.383, 8.27, 11.622], [7.334, 5.438, 5.597], [0.918, 10.482, 6.395], [5.293, 10.36, 8.125], [8.407, 6.592, 6.056], [3.147, 2.494, 5.964], [0.776, 6.661, 12.643], [8.532, 7.368, 10.577], [2.041, 4.934, 5.934], [6.105, 4.55, 7.847], [6.341, 0.931, 7.473], [5.04, 10.269, 9.721], [0.314, 2.493, 8.207], [7.405, 8.448, 8.052], [1.778, 10.383, 10.092], [0.814, 1.424, 7.117], [8.409, 8.034, 5.225], [5.873, 8.886, 7.664], [4.832, 5.068, 10.195], [0.693, 5.272, 6.801], [5.012, 10.37, 11.344], [5.431, 1.425, 11.655], [3.574, 0.929, 6.009], [9.287, 2.164, 8.6], [5.326, 2.644, 9.387], [3.861, 0.274, 7.484], [3.551, 10.126, 11.989], [2.281, 0.068, 5.497], [0.733, 9.504, 9.207], [1.479, 5.219, 12.197], [10.522, 8.086, 12.768], [4.466, 7.128, 11.823], [0.62, 6.484, 9.528], [9.013, 1.086, 9.791], [8.643, 1.62, 14.736], [1.99, 10.357, 11.711], [7.872, 6.982, 7.548], [10.147, 10.115, 5.446], [5.003, 0.852, 5.21], [6.086, 9.432, 12.063], [0.956, 8.04, 9.805], [0.218, 3.897, 7.466], [6.374, 2.171, 10.518], [1.579, 1.428, 12.136], [9.927, 5.966, 6.03], [1.153, 6.205, 8.029], [7.488, 6.58, 11.502], [7.592, 0.254, 5.22], [3.077, 4.854, 12.112], [3.555, 4.084, 7.974], [7.429, 1.04, 10.007], [5.581, 5.16, 12.938], [7.013, 3.311, 11.422], [0.671, 2.373, 11.116], [6.264, 4.364, 6.215], [4.475, 5.509, 11.734], [9.785, 10.199, 9.488], [9.499, 6.395, 9.713], [4.898, 4.13, 8.888], [9.709, 1.695, 11.135], [6.743, 2.852, 5.766], [3.355, 4.049, 6.348], [0.592, 3.701, 12.043], [0.94, 9.397, 7.599], [4.732, 4.597, 5.66], [8.635, 9.6, 5.748], [7.657, 8.382, 9.64], [4.672, 8.658, 21.621], [4.268, 8.094, 15.726], [2.255, 1.39, 17.949], [8.035, 5.996, 15.997], [1.008, 0.396, 16.567], [7.441, -0.088, 23.381], [2.143, 8.656, 21.415], [0.901, 1.658, 23.003], [7.44, 6.914, 23.392], [1.834, 9.847, 15.042], [7.44, 3.407, 23.387], [4.997, 3.412, 23.429], [8.269, 0.467, 17.658], [4.997, 6.906, 23.432], [4.676, 1.66, 21.616], [0.295, 4.004, 15.978], [8.425, -0.606, 19.458], [4.42, 2.745, 17.011], [5.72, 3.346, 19.267], [2.111, 2.012, 15.378], [6.146, 1.659, 23.01], [9.919, 8.658, 21.624], [8.766, 4.093, 16.121], [0.53, 3.568, 19.577], [5.857, 5.678, 15.321], [4.999, -0.089, 23.432], [7.392, 5.167, 21.432], [6.144, 8.658, 23.013], [3.295, 3.583, 19.777], [3.469, 6.745, 19.829], [10.032, 8.473, 18.928], [0.895, 5.159, 23.006], [4.589, 1.827, 18.762], [2.734, 8.723, 19.286], [8.178, 2.047, 16.269], [3.558, 6.909, 21.9], [6.14, 5.16, 23.013], [1.619, 7.048, 15.602], [1.517, 4.702, 13.904], [8.805, 6.91, 21.914], [10.086, 1.378, 18.05], [7.39, 8.66, 21.428], [1.04, 1.616, 19.449], [4.674, 5.161, 21.613], [10.253, 3.412, 23.434], [7.473, -0.566, 15.979], [2.194, 6.912, 23.379], [4.726, 8.741, 18.463], [9.921, 5.162, 21.62], [1.639, 5.175, 19.452], [6.496, 8.537, 19.507], [3.596, 0.061, 19.838], [3.56, 3.41, 21.898], [7.412, 1.323, 13.782], [2.786, 5.194, 17.815], [2.147, 1.661, 21.415], [6.181, 6.59, 19.581], [2.194, 3.406, 23.372], [5.541, 9.402, 16.653], [3.562, -0.091, 21.898], [8.808, 3.411, 21.912], [10.254, -0.09, 23.432], [9.923, 1.662, 21.62], [0.899, 8.656, 23.005], [8.659, 7.171, 19.796], [8.811, -0.09, 21.91], [2.194, -0.093, 23.369], [4.37, 0.292, 15.959], [7.81, 6.129, 18.19], [2.144, 5.165, 21.419], [10.252, 6.907, 23.436], [7.396, 1.665, 21.426], [9.184, 3.105, 14.149], [6.172, 0.466, 18.201], [2.572, 8.48, 15.783], [2.082, 9.096, 17.413], [1.068, 9.307, 12.484], [3.975, 5.161, 15.247], [9.785, 9.603, 17.033], [4.524, 2.433, 14.054], [6.867, 3.99, 14.975], [4.769, 5.098, 19.002], [3.895, 1.918, 15.568], [5.851, 5.55, 17.326], [9.733, 8.2, 14.189], [0.706, 2.905, 14.156], [6.219, 7.569, 12.618], [6.278, 2.973, 13.305], [10.143, 0.984, 14.943], [9.529, 7.17, 17.423], [0.878, -0.531, 19.502], [2.151, 5.213, 15.857], [1.02, 7.165, 19.334], [6.62, 7.524, 14.619], [8.604, 8.109, 15.811], [8.522, 4.324, 18.039]]}, "run_times": ["melt and quench of 2 cells with the learned potential PET-MAD, 64 runs (168 atoms): 2,061 to 4,903 s each on 4 vCPUs (AMD EPYC, Intel Xeon).", "r²SCAN relaxation, 128 runs (168 atoms): 101 to 600 s each on 16 vCPUs (AMD EPYC, Intel Xeon).", "HSE06 single point, 4 runs (168 atoms): 434 to 776 s each on 16 vCPUs (AMD EPYC, Intel Xeon)."]}